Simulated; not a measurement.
{"formula": "C4H18N2O9P2Zn", "space_group": "P-1", "property": "band gap under pressure", "method": {"name": "r²SCAN+rVV10, from cells of slightly less and more volume with the shape and atoms relaxed, at 0 K", "program": "dft", "known_error": "In our tests of r²SCAN on nine mostly stiff crystals without moments, the gap's dE/d ln V was on average 1.0 eV from the measured one and its dE/dP 7 meV per GPa, though a soft crystal's error per GPa can be many times that."}, "notes": ["Its molecules, chains or layers are only weakly bound to one another, so the modulus, and any slope per GPa, is rough.", "The remaining notes are on the crystal's structure and ground state.", "The gap in r²SCAN+rVV10 is typically 20 to 30% too narrow, by our tests."], "values": {"gap_slope_with_pressure_meV_per_GPa": 134, "gap_slope_with_log_volume_eV": -3.73, "least_direct_gap_slope_with_log_volume_eV": -3.83, "hydrostatic_bulk_modulus_GPa": 28.0}, "structure": {"cell": {"a": 8.089, "b": 8.67, "c": 8.737, "alpha": 88.09, "beta": 90.31, "gamma": 90.31}, "sites": [["N", "2i", 0.0309, 0.3049, 0.0979], ["N", "2i", 0.4486, 0.8714, 0.672], ["H", "2i", 0.0343, 0.2811, 0.2148], ["H", "2i", 0.0577, 0.0472, 0.6309], ["H", "2i", 0.0553, 0.4828, 0.8335], ["H", "2i", 0.0759, 0.7417, 0.95], ["H", "2i", 0.1534, 0.5177, 0.1032], ["H", "2i", 0.1246, 0.8324, 0.1912], ["H", "2i", 0.165, 0.1068, 0.0454], ["H", "2i", 0.1696, 0.2562, 0.9006], ["H", "2i", 0.2873, 0.2774, 0.0713], ["H", "2i", 0.2874, 0.7649, 0.1258], ["H", "2i", 0.3222, 0.8622, 0.6449], ["H", "2i", 0.3321, 0.0504, 0.4329], ["H", "2i", 0.3879, 0.6008, 0.9658], ["H", "2i", 0.4004, 0.9119, 0.9021], ["H", "2i", 0.4018, 0.0811, 0.7806], ["H", "2i", 0.4085, 0.0082, 0.1673], ["H", "2i", 0.4624, 0.1667, 0.5458], ["H", "2i", 0.4922, 0.7606, 0.6979], ["Zn", "2i", 0.258, 0.4562, 0.4679], ["C", "2i", 0.0286, 0.4761, 0.08], ["C", "2i", 0.1736, 0.2311, 0.0235], ["C", "2i", 0.4618, 0.9709, 0.8061], ["C", "2i", 0.4604, 0.0725, 0.4659], ["P", "2i", 0.0652, 0.7659, 0.5046], ["P", "2i", 0.4602, 0.4654, 0.7715], ["O", "2i", 0.0102, 0.155, 0.6461], ["O", "2i", 0.0681, 0.3318, 0.4135], ["O", "2i", 0.124, 0.89, 0.6131], ["O", "2i", 0.2109, 0.6725, 0.4505], ["O", "2i", 0.1912, 0.8298, 0.0984], ["O", "2i", 0.3542, 0.3808, 0.6565], ["O", "2i", 0.3382, 0.5717, 0.8628], ["O", "2i", 0.4161, 0.4196, 0.305], ["O", "2i", 0.4555, 0.6478, 0.1174]], "relaxed_in": "r²SCAN+rVV10", "starting_structure": "a measured one from the Crystallography Open Database"}, "ground_state": {"method": "r²SCAN+rVV10", "program": "dft", "energy_above_hull_meV_per_atom": 63, "band_gap_eV": 5.46, "magnetic_order": "none"}, "notes_on_the_results": {"notes": ["With 2% less and more volume (steps of 0.02 in ln V), and the shape and atoms relaxed, the pressure changes by +0.58 and −0.53 GPa, which is a bulk modulus of 28.0 GPa. Each 1% of volume changes a by 0.34%, b by 0.36% and c by 0.29%, and the angles too.", "The r²SCAN+rVV10 gap changes by +76 meV when squeezed and by −74 meV when stretched, so dE/d ln V is −3.73 eV and dE/dP is 133.6 meV per GPa.", "The least direct gap changes by +77 meV when squeezed and by −77 meV when stretched, so its dE/d ln V is −3.83 eV and its dE/dP is 137.1 meV per GPa."]}, "run_times": {"this_property": ["r²SCAN+rVV10 relaxation in a fixed cell, 11 runs (72 atoms, 72 k-points): from 36 s (1 step) to 2.1 min (9 steps) on 16 vCPUs (AMD EPYC), summing to 18 min.", "r²SCAN+rVV10 single point with band energies, 3 runs (72 atoms, 16 k-points): from 29 s to 41 s (both of those: bands at 57 k-points) on 16 vCPUs (AMD EPYC), summing to 1.7 min.", "Together these used 5.2 vCPU-hours."]}}